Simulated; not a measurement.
{"step": "Al(N(CH3)2)2(EtCp)* → Al(N(CH3)2)2* + (EtCp)*", "abbreviations": {"EtCp": "ethylcyclopentadienyl, C7H9"}, "face": "Ni₂Al₃(10-11)", "about": "Part of a network of reactions for the thermal atomic layer deposition of Ni2Al3 on itself. The slab was cut from the crystal at rev-vdW-DF2's lattice (a = 4.023, c = 4.895 Å), and is 8.5 Å thick, with its lowest 56% of atoms held and Al outermost. In rev-vdW-DF2 it had the lowest surface energy of 27 endings of 9 low-index faces that aren't polar, each in its smallest cell, at chemical potentials midway between those of the film's equilibria with its two neighbouring solids. In rev-vdW-DF2's tests of this slab with Cl, CO and an adatom, a finer k-mesh than the energies' moved an energy of adsorption by up to 0.01 eV (0.9%), a wider cell (where the site was the same) by 0.01 eV (0.9%), and more held layers by 0.04 eV (2.9%), where the percentages are of those energies' mean size.", "method": "Plane-wave PAW DFT in our DFT code. rev-vdW-DF2 made the structures and vibrations, from starts that learned potentials proposed, and r²SCAN+rVV10, optB88-vdW and RPBE are single points on those structures. optB88-vdW is close kin to rev-vdW-DF2, so their agreement shows little, and RPBE has no dispersion, so it binds large fragments too weakly. A star marks what is adsorbed. Each fragment is alone in its cell on a clean face, where a film that grows is crowded and rough. Energies are electronic, with no zero-point energy unless they say so. The slab is Al96Ni48, with its lowest 80 atoms held, in a cell of 1.93 nm² by 27.5 Å, with a dipole correction. Its k-mesh is 2×2 shifted for structures and 3×3 for energies, which are extrapolated from a Gaussian smearing of 0.2 eV. Each energy had a search for lower electronic states. rev-vdW-DF2's also tested for a magnet, and the other methods have spin only where it found one. Wavenumbers are with the slab held still, so by the reduced mass the stretch of a bond to one of its atoms is too low, by up to about half where that atom is much the lighter. Reactants and products are each at their lowest found, and apart, from runs that aren't among those timed here. Free molecules and solids were relaxed in rev-vdW-DF2 too, in cells and meshes of their own, and each method has one cutoff for them and the slab. Atoms count as bonded within 1.22 times the sum of their covalent radii plus 0.1 Å, and hollows of different stacking aren't told apart.", "search": "The learned potential PET-MAD began 32 scans, and refined the lowest, which it also tried at 24 other places. Another learned potential climbed from 32 copies of the lowest tops. DFT tried 2 of the lowest paths, and a lower one may exist. Moves between sites and conformers are taken to be faster than the step. One calculator jumped between all these structures, which is the likely cause of any warning on its trajectory's energy.", "known_errors": ["Against 15 barriers of small molecules on Ru, Rh, Ir and NiAl, derived from measurements (three are those of functionals that match molecular beams, one of them RPBE), the mean absolute error was 0.41 eV (46% of the mean size) in rev-vdW-DF2, 0.50 (55%) in r²SCAN+rVV10, 0.35 (39%) in optB88-vdW and 0.16 (18%) in RPBE. On average rev-vdW-DF2 put the 7 from the gas 0.56 eV (77%) too low, the 5 splittings on the surface 0.29 eV (31%) too low and the 3 recombinations 0.28 eV (22%) too high. In rev-vdW-DF2, 29 differences between them of over 0.2 eV (0.87 on average) were 58% off, and 86% had the right sign. So rev-vdW-DF2 missed our pass mark (0.2 eV and 25%, with differences under 50% off and 85% right in sign). RPBE met it. Trends between faces are barely tested. No measured case had a halogen, a precursor or a large ligand, or was on Mo or a silicide.", "In all 26 whole reactions that were checked against tabulated enthalpies (of metal halides, carbonyls and RuO₄), all four methods put the way from the gaseous precursor to the film too far uphill, by a mean 1.6 to 1.9 eV a molecule (47% to 57% of the mean size). Their spread doesn't show this error, and how it's shared among the steps is unknown.", "A random 162 steps were searched again on PET-MAD alone, about three times as hard and from another seed. In rev-vdW-DF2 its top was over 0.1 eV lower (about 14% of a typical barrier) in 24, and that much higher in 11. Only 10 of the lower ones were converged saddles that lead to the products, and those were at most 0.5 eV lower.", "As a test of the program alone, VASP made r²SCAN+rVV10 single points on the same structures for 1099 steps of smaller fragments without spin. Its barriers differed from our DFT code's by a mean 0.004 eV (0.6% of their mean size), and by at most 0.03."], "outcome": "The top is a saddle that was converged on DFT's forces, with a negative curvature along its mode. DFT relaxations from its two sides gave the structures before and after it. Those could stop at 0.05 eV/Å, so either may be a shelf and no true minimum.", "top_above_the_reactants_eV": {"rev-vdW-DF2": 0.52, "r²SCAN+rVV10": 0.43, "optB88-vdW": 0.58, "RPBE": 0.53, "range": "0.15 eV, 29% of their mean size (0.15 eV without RPBE)"}, "top_above_the_free_molecule_eV": {"rev-vdW-DF2": -2.9, "r²SCAN+rVV10": -3.13, "optB88-vdW": -2.89, "RPBE": -0.68, "range": "2.45 eV, 102% of their mean size (0.24 eV without RPBE)", "signs": "agree"}, "reaction_energy_eV": {"rev-vdW-DF2": -0.4, "r²SCAN+rVV10": -0.4, "optB88-vdW": -0.38, "RPBE": -0.57, "range": "0.19 eV, 43% of their mean size (0.02 eV without RPBE)", "signs": "agree"}, "rates": {"about": "By transition-state theory, at kT/h over the highest in free energy of the top and the two sides, with no tunnelling, diffusion or count of equivalent paths. Where two fragments meet, a constant is per site, and is to be multiplied by both coverages. The adsorbate's atoms vibrate harmonically on a rigid slab, with imaginary modes and those under 50 cm⁻¹ raised to that, which understates the entropy of what is loosely bound.", "°C": [200, 300, 400], "forward": {"rev-vdW-DF2_zero_point_change_to_the_top_eV": -0.03, "rev-vdW-DF2_prefactor_over_the_top_at_300_°C_per_s": "1.2e+13", "log10_rate_constant_per_s": {"rev-vdW-DF2": [7.8, 8.8, 9.5], "r²SCAN+rVV10": [8.8, 9.6, 10.1], "optB88-vdW": [7.1, 8.2, 9.0], "RPBE": [7.7, 8.7, 9.4], "range": [1.7, 1.4, 1.1], "range_without_RPBE": [1.7, 1.4, 1.1]}}, "backward": {"rev-vdW-DF2_zero_point_change_to_the_top_eV": 0.0, "rev-vdW-DF2_prefactor_over_the_top_at_300_°C_per_s": "4.9e+12", "log10_rate_constant_per_s": {"rev-vdW-DF2": [2.8, 4.6, 5.8], "r²SCAN+rVV10": [3.8, 5.4, 6.5], "optB88-vdW": [2.4, 4.2, 5.5], "RPBE": [0.8, 2.9, 4.4], "range": [3.0, 2.5, 2.1], "range_without_RPBE": [1.4, 1.2, 1.0]}}, "from_the_gas": {"about": "Of an ideal gas that is trapped at every collision, and then either leaves or takes this step, on 15 sites a nm².", "collisions_per_site_and_s_at_10_Pa": [5600.0, 5100.0, 4700.0], "log10_chance_per_collision": {"rev-vdW-DF2": [0.0, 0.0, 0.0], "r²SCAN+rVV10": [0.0, 0.0, 0.0], "optB88-vdW": [0.0, 0.0, 0.0], "RPBE": [-1.9, -3.1, -3.9], "range": [1.9, 3.1, 3.9], "range_without_RPBE": [0.0, 0.0, 0.0]}}}, "in_rev-vdW-DF2": {"apart": {"Al(N(CH3)2)2(EtCp)*": "Al to 3 Al; C to 1 Al (×3); N to 1 Al (×2)", "Al(N(CH3)2)2*": "Al to 3 Al and 1 Ni; N to 1 Al (×2)", "(EtCp)*": "C to 1 Al (×3)"}, "along_the_path": {"before": {"eV_against_the_top_on_the_structures_mesh": -0.52, "parting_Al1–C12_Å": 2.04, "bonded": "Al to 3 Al; C to 1 Al (×3); N to 1 Al (×2)"}, "top": {"eV_against_the_top_on_the_structures_mesh": 0.0, "parting_Al1–C12_Å": 2.84, "bonded": "Al to 4 Al and 1 Ni; C to 1 Al (×4); N to 1 Al (×2)"}, "after": {"eV_against_the_top_on_the_structures_mesh": -0.2, "parting_Al1–C12_Å": 3.69, "bonded": "Al to 4 Al and 1 Ni; C to 1 Al (×4); N to 1 Al (×2)"}}, "at_the_top": {"bonds_to_the_slab_Å": {"Al1–Ni(s)": [2.48], "Al1–Al(s)": [2.56, 2.59, 2.59, 2.91], "C10–Al(s)": [2.1], "C12–Al(s)": [2.18], "C14–Al(s)": [2.06], "C16–Al(s)": [2.41], "N22–Al(s)": [2.13], "N31–Al(s)": [2.13]}, "own_bonds_Å": {"C2–C6": 1.54, "C6–C9": 1.5, "C9–C10": 1.46, "C10–C12": 1.57, "C12–C14": 1.58, "C9–C16": 1.38, "C14–C16": 1.5, "Al1–N22": 1.92, "C18–N22": 1.48, "N22–C23": 1.48, "Al1–N31": 1.92, "C27–N31": 1.48, "N31–C32": 1.48}, "bader_charge_e": -2.04, "bader_charges_e": {"Al1": 1.83, "C2": 0.04, "C6": 0.05, "C9": -0.08, "C10": -0.52, "C12": -0.59, "C14": -0.55, "C16": -0.29, "C18": 0.28, "N22": -1.51, "C23": 0.3, "C27": 0.3, "N31": -1.51, "C32": 0.28}, "work_function_eV": {"clean": 3.88, "with_it": 3.13}, "d_band_centre_of_the_bonded_atoms_when_clean_eV": -2.23, "largest_move_of_a_slab_atom_Å": 0.42, "wavenumbers_cm-1": "55i 61 83 85 108 112 124 132 149 154 171 176 191 193 199 216 235 248 249 253 265 268 280 351 353 373 382 409 415 468 515 526 573 587 622 688 763 771 785 844 870 897 899 911 941 966 974 1014 1014 1024 1027 1043 1077 1078 1093 1095 1124 1133 1136 1170 1196 1202 1207 1215 1234 1285 1322 1355 1380 1381 1405 1407 1415 1418 1419 1427 1430 1435 1439 1443 1448 1450 1452 1500 2811 2877 2878 2879 2897 2898 2924 2936 2940 2942 2944 2948 2949 2962 2967 2997 3013 3014 3060 3061 3065", "structure_Å": "Al1 0.00 0.00 1.56; C2 3.75 -4.87 4.55; H3 2.67 -4.72 4.71; H4 4.02 -5.85 4.97; H5 4.29 -4.09 5.12; C6 4.12 -4.81 3.06; H7 3.59 -5.63 2.53; H8 5.20 -4.99 2.93; C9 3.74 -3.49 2.46; C10 2.36 -3.15 2.10; H11 1.62 -3.64 2.74; C12 2.30 -1.59 2.04; H13 1.84 -1.21 2.97; C14 3.83 -1.15 2.01; H15 4.07 -0.39 2.77; C16 4.58 -2.41 2.29; H17 5.63 -2.42 2.60; C18 -2.43 -0.65 2.93; H19 -3.29 -1.35 2.92; H20 -2.20 -0.41 3.99; H21 -2.74 0.27 2.41; N22 -1.25 -1.26 2.27; C23 -0.87 -2.45 3.07; H24 -0.50 -2.15 4.07; H25 -0.10 -3.01 2.55; H26 -1.74 -3.11 3.20; C27 2.00 1.64 3.06; H28 1.83 1.24 4.07; H29 2.78 1.06 2.56; H30 2.36 2.68 3.15; N31 0.75 1.62 2.26; C32 -0.21 2.54 2.91; H33 0.17 3.58 2.88; H34 -0.36 2.25 3.97; H35 -1.18 2.52 2.39; Ni(s) -0.17 0.11 -0.91; Al(s) 1.66 -1.16 0.00; Al(s) 1.15 1.87 0.18; Al(s) -1.34 -1.74 0.20; Al(s) -2.03 1.37 -0.02; Al(s) 2.08 -3.84 0.14; Al(s) 4.31 -0.47 0.12; Al(s) 4.99 -3.32 0.09"}}, "notes": ["Whatever has over nine atoms other than H is in a wider cell than the rest. Each energy is taken against its own cell's clean slab.", "No barrier was sought between the gas and its adsorbed state."], "doubts": ["Some of these results are doubtful; see the notes after them."], "notes_on_the_results": {"doubts": ["Al(N(CH3)2)2(EtCp)* has a ring that lies on the slab, and holds its Al by only one carbon, so it's well on the way to splitting."]}, "run_times": ["a search for a fragment's poses with the learned potential PET-MAD (179 atoms): 3,391 s on 16 vCPUs (Intel Xeon).", "a search for a step's saddles with the learned potential PET-MAD (179 atoms): 2,494 s on 16 vCPUs (Intel Xeon).", "rev-vdW-DF2 search for a saddle and its ends in our DFT code, with the learned potential PET-MAD choosing the steps (179 atoms): 2,465 s on 16 vCPUs (Intel Xeon).", "rev-vdW-DF2 relaxation of a slab in our DFT code (144 atoms): 128 s on 16 vCPUs (Intel Xeon).", "rev-vdW-DF2 single point on a slab in our DFT code, with a search for lower electronic states, 2 runs (144 atoms): 99 to 707 s each on 16 vCPUs (AMD EPYC, Intel Xeon).", "r²SCAN+rVV10 single point on a slab in our DFT code, with a search for lower electronic states, 2 runs (144 to 179 atoms): 364 to 380 s each on 16 vCPUs (AMD EPYC, Intel Xeon).", "optB88-vdW single point on a slab in our DFT code, with a search for lower electronic states, 2 runs (144 to 179 atoms): 86 to 102 s each on 16 vCPUs (AMD EPYC).", "RPBE single point on a slab in our DFT code, with a search for lower electronic states, 2 runs (144 to 179 atoms): 76 to 110 s each on 16 vCPUs (AMD EPYC).", "searches for saddles and their ends with a learned potential, and not DFT (179 atoms): 41 s on one shared H100.", "a run of our DFT code that needed more memory (179 atoms): 277 s on 16 vCPUs (AMD EPYC).", "rev-vdW-DF2 single point on a slab in our DFT code, with a search for lower electronic states (179 atoms): 228 s on 32 vCPUs (AMD EPYC).", "rev-vdW-DF2 force constants of an adsorbate by finite differences in our DFT code, 6 runs (179 atoms): 1,440 to 4,598 s each on 16 vCPUs (AMD EPYC, Intel Xeon)."]}